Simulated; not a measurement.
{"formula": "Bi4Si3O12", "space_group": "I-43d", "property": "the electronic and static permittivities, Born charges and optical vibrations at Γ", "method": {"name": "the dielectric response, starting from the crystal as relaxed in r²SCAN+rVV10", "program": "our DFT code", "run_in": "r²SCAN+rVV10", "as_run": ["Our DFT code calculated the response to a field by perturbation theory in r²SCAN, and the vibrations at Γ from displacements in r²SCAN+rVV10, for the relaxed crystal."], "by_quantity": ["birefringence: r²SCAN, of the electrons alone, at long wavelengths; in size", "electronic permittivity: r²SCAN", "refractive index: r²SCAN, of the electrons alone, at long wavelengths"], "in_general": "Perturbation theory gives the electronic permittivity and, except in most magnets, the Born charges. Where it can't take the ground state's functional, another stands in. Harmonic vibrations give the ions' part. Against measurements, r²SCAN's electronic permittivity was typically 5% off (HSE06's 2%), at worst 31% high or 66% low, and the top frequency 3%. Across 120 crystals, r²SCAN's static permittivity was typically 4% off below 20, and 21% above. Our DFT code gives the electrons' response and force constants. A repeat uses VASP. Our own scripts take slopes where runs give only forces or Berry phases, impose symmetry and sum rules, find the modes, and apply Gonze and Lee's formulas."}, "notes": ["Our DFT code calculated the response to a field by perturbation theory in r²SCAN, and the vibrations at Γ from displacements in r²SCAN+rVV10, for the relaxed crystal."], "values": {"electronic_permittivity": "3.98 (in r²SCAN)", "static_permittivity": 15.8, "refractive_index": "1.996 (in r²SCAN)", "birefringence": "0 (in r²SCAN)", "lowest_optical_vibration_at_Γ_in_cm⁻¹": 55, "highest_vibration_at_Γ_without_the_longitudinal_shift_in_cm⁻¹": 987, "highest_vibration_at_Γ_with_the_longitudinal_shift_in_cm⁻¹": 998}, "structure": {"cell": {"a": 10.243}, "sites": [["Bi", "16c", 0.0816, 0.0816, 0.0816], ["Si", "12a", 0.375, 0, 0.25], ["O", "48e", 0.0375, 0.1187, 0.6903]], "relaxed_in": "r²SCAN+rVV10", "starting_structure": "a measured one from the Crystallography Open Database"}, "notes_on_the_results": {"notes": ["Electronic permittivity ε∞, with the ions held: 3.98. Well below the gap and above the vibrations, the mean gives a refractive index of 1.996.", "Born charges in e, as means over directions: Bi +4.31 (principal values +3.63, +4.65 and +4.65), Si +3.64 (principal values +3.19, +3.86 and +3.86), O −2.35 (principal values −3.44, −2.42 and −1.18).", "Static permittivity, with the ions free and the cell held: 15.8. Of the 11.8 that the ions add to the mean, 7.41 comes from the vibration at 174 cm⁻¹ (kinetic energy 65% O, 20% Bi and 15% Si) and 0.97 from that at 69 cm⁻¹ (91% Bi). The polar vibrations' mean frequency, weighted by what each adds and taken over inverse squares, is 154 cm⁻¹.", "Optical vibrations at Γ, without the longitudinal shift, run from 55 to 987 cm⁻¹, and number 111. The lowest one's kinetic energy is 85% Bi and 13% O, and the highest one's 61% O and 39% Si. With the field that a long polar wave brings, the highest frequency in any direction is 998 cm⁻¹."]}, "run_times": {"this_calculation": ["Our DFT code, r²SCAN+rVV10 finite-difference Γ-point phonons with their ground state (38 atoms, 3×3×3 k-mesh): 6.9 min on 16 vCPUs (AMD EPYC).", "Our DFT code, r²SCAN DFPT permittivity and Born charges with their ground state (38 atoms, 3×3×3 k-mesh): 2.0 min on 16 vCPUs (Intel Xeon).", "Together these used 2.4 vCPU-hours."]}}